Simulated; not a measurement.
{"formula": "ThAm2O6", "space_group": "P-3m1", "property": "electric field gradients and quadrupole couplings", "method": {"name": "r²SCAN", "program": "dft", "known_error": "In our tests on 74 crystals, none a known magnet or with a U, 83 quadrupole couplings lay typically 10% from the measured ones, but small ones can be far off, and in four salts with nearly degenerate d orbitals Fe's Mössbauer splittings were mostly 1.6 to 3 times too large."}, "notes": ["The gradients are for atoms at rest. Vzz is the tensor's principal value of largest size. A coupling is the size of eQVzz/h, for the isotope's tabulated quadrupole moment Q (Stone, IAEA, INDC(NDS)-0833, 2021). A site's number counts its element's sites in the structure's order.", "Spin–orbit coupling is left out, which can move the gradients at and beside Th and Am. In our tests it moved some heavy elements' by next to nothing, and Bi's in Bi₂Se₃ by over half.", "We haven't compared a gradient at Th with measurement, so the known error doesn't cover it.", "The gradients are those of the magnetic state, whose order, uneven filling of the orbitals or slight distortion can give a site a gradient or an asymmetry that the structure's symmetry forbids. Where it makes a site's atoms differ, the largest is given. An NQR line leaves out the hyperfine field of that order, which would split it.", "The remaining notes are on the crystal's structure and ground state.", "Nearly all the compounds of Am from which the hull is built are copies of like elements' compounds, so a missing competing phase is likelier than usual.", "A partly filled 5f shell has several states in r²SCAN, and a calculation can end in one that is up to 0.1 eV per atom above the lowest, with another gap and another ranking of the magnetic orders. In our tests against measurement, r²SCAN bound trivalent americium too weakly, by about 0.8 eV for each Am atom, and tetravalent by 0.4. So it can make americium divalent where it really isn't.", "r²SCAN can give a metal moments that are too large, or that the real one lacks, and can choose the wrong order."], "caution": "Some of these results are doubtful; see the notes after them.", "values": {"sites": {"Th": {"Vzz_1e21_V_per_m2": 8.04, "asymmetry": 0.0, "isotope": "229Th", "quadrupole_coupling_size_MHz": 604, "highest_NQR_line_MHz": 181}, "Am": {"Vzz_1e21_V_per_m2": null}, "O1": {"Vzz_1e21_V_per_m2": -2.07, "asymmetry": 0.0, "Vzz_axis": "along c (towards a neighbouring Th)", "isotope": "17O", "quadrupole_coupling_size_MHz": 1.28, "highest_NQR_line_MHz": 0.384}, "O2": {"Vzz_1e21_V_per_m2": 1.46, "asymmetry": 0.0, "Vzz_axis": "along c (towards a neighbouring Am)", "isotope": "17O", "quadrupole_coupling_size_MHz": 0.905, "highest_NQR_line_MHz": 0.271}, "O3": {"Vzz_1e21_V_per_m2": 0.09, "asymmetry": 0.0, "Vzz_axis": "along c (towards a neighbouring Am)", "isotope": "17O", "quadrupole_coupling_size_MHz": 0.057, "highest_NQR_line_MHz": 0.017}}}, "structure": {"cell": {"a": 3.859, "c": 9.482}, "sites": [["Th", "1a", 0, 0, 0], ["Am", "2d", "1/3", "2/3", 0.3381], ["O", "2c", 0, 0, 0.259], ["O", "2d", "1/3", "2/3", 0.0887], ["O", "2d", "1/3", "2/3", 0.581]], "relaxed_in": "r²SCAN", "starting_structure": "a guess, made by putting other elements into another crystal's structure, with its cell estimated from like compounds, by learned potentials and a fit to DFT's volumes"}, "ground_state": {"method": "r²SCAN", "program": "dft", "energy_above_hull_meV_per_atom": 27, "magnetic_order": "ferromagnetic", "kind_of_order_is_decided_in_this_method": false}, "notes_on_the_results": {"notes": ["In 10²¹ V/m², Vzz comes out as −3.85 (asymmetry 0.00) at Am. That isn't given as a value, since the f shell may be partly filled, and this calculation can't be relied on for which of its orbitals are filled.", "By Löwdin's projections, O1's p orbital along the axis of Vzz holds 1.63 electrons, and the two across it 1.59 each on average; O2's p orbital along the axis of Vzz holds 1.61 electrons, and the two across it 1.63 each on average; O3's p orbital along the axis of Vzz holds 1.59 electrons, and the two across it 1.59 each on average. These counts move charge from anions to cations, so they compare only between sites with like neighbours, and to about 0.03 electron. In our tests an imbalance of under 0.2 electron followed the gradient poorly.", "At Th, a coarser mesh of k-points may change the gradient by up to a quarter, or by 0.04 × 10²¹ V/m² where it is small.", "The remaining notes are on the crystal's structure and ground state.", "The ground state's moments on americium are the spins alone, without the orbital moments that spin–orbit coupling brings. The real moments on americium, and their order, may be quite different, or they may vanish.", "The magnetic order is undecided, since the lowest states are too close to rank with confidence.", "r²SCAN puts the filled 5f levels of americium too high and the empty ones too low, which can close a gap, and then makes its magnetic order unreliable. Such salts are usually insulators, so the real crystal may well have a gap.", "Spin–orbit coupling takes the ground state's density of states at the Fermi level from 0.57 to 0.68 per eV per atom."]}, "run_times": {"this_property": ["r²SCAN single point with electric field gradients, 2 runs (9 atoms, spin-polarised): 53 s (2,023 k-points) and 98 s (3,087 k-points) on 16 vCPUs (Intel Xeon).", "r²SCAN single point (9 atoms, 1,536 k-points, spin-polarised): 52 s on 16 vCPUs (Intel Xeon).", "Together these used 54 vCPU-minutes."]}}